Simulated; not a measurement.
{"formula": "LaY3(BO3)4", "space_group": "R32", "property": "Seebeck coefficient against doping and temperature", "of": {"carriers": "electrons"}, "method": {"name": "Boltzmann equation at a constant relaxation time, on r²SCAN's bands with spin–orbit coupling", "program": "The DFT code and BoltzTraP2 26.3.1", "known_error": "In our only tests with gaps over 1 eV in r²SCAN, on three oxides and TiCoSb, whose gaps reach 2.2 eV, it fell short of all 14 measured coefficients, typically by a third."}, "notes": ["BoltzTraP2 interpolated the bands from 40 k-points that symmetry leaves distinct, and misses further points near the edges by about 1 meV.", "Each mass is that of one parabolic band with as many electrons and the same conductivity or Seebeck coefficient.", "The values without an axis are for grains of all orientations side by side.", "While one sign of carrier conducts, the coefficient depends on how the relaxation time changes with energy, and not on its length. The second set of values has scattering in proportion to the density of states, which in doped crystals missed measurements by more, nearly always falling short, and sometimes had the wrong sign.", "Doping only moves the Fermi level in the static crystal's bands, which is crude at 10²¹ per cm³. Phonon drag and polarons are left out, and whether the crystal can be so doped or so heated isn't calculated.", "The remaining notes are on the crystal's structure and ground state.", "The gap in r²SCAN is typically 20 to 30% too narrow, by our tests."], "caution": "Some of these results are doubtful; see the notes after them.", "structure": {"cell": {"a": 10.147, "c": 8.536}, "sites": [["La", "3a", 0, 0, 0], ["Y", "9d", 0.5375, 0, 0], ["B", "3b", 0, 0, 0.5], ["B", "9e", 0.4609, 0, 0.5], ["O", "9e", 0.5962, 0, 0.5], ["O", "9e", 0.8646, 0, 0.5], ["O", "18f", 0.0061, 0.2018, 0.1731]], "relaxed_in": "r²SCAN", "starting_structure": "a calculated one from the Alexandria database"}, "values": {"net_doping_per_cm3": [1e+18, 1e+19, 1e+20, 1e+21], "seebeck_coefficient_microvolt_per_K": {"300 K": [-753, -554, -356, -155], "600 K": [-808, -609, -411, -210], "900 K": [-844, -646, -447, -248]}, "seebeck_coefficient_with_scattering_by_density_of_states_microvolt_per_K": {"300 K": [-708, -509, -311, -111], "600 K": [-783, -585, -386, -187], "900 K": [-831, -648, -450, -255]}, "seebeck_coefficient_by_axis_microvolt_per_K": {"a": {"300 K": [-753, -555, -356, -154], "600 K": [-806, -608, -409, -208], "900 K": [-842, -644, -445, -246]}, "c": {"300 K": [-752, -554, -355, -155], "600 K": [-813, -615, -416, -217], "900 K": [-850, -652, -454, -256]}}, "conductivity_over_relaxation_time_1e18_per_ohm_m_s": {"300 K": [0.00046, 0.0046, 0.045, 0.37], "600 K": [0.00017, 0.0017, 0.016, 0.15], "900 K": [9.4e-05, 0.00094, 0.0094, 0.087]}, "conductivity_over_relaxation_time_by_axis_1e18_per_ohm_m_s": {"a": {"300 K": [0.00054, 0.0053, 0.052, 0.43], "600 K": [0.00019, 0.0019, 0.019, 0.17], "900 K": [0.00011, 0.0011, 0.011, 0.1]}, "c": {"300 K": [0.0003, 0.003, 0.029, 0.24], "600 K": [0.00011, 0.0011, 0.011, 0.098], "900 K": [6.5e-05, 0.00065, 0.0064, 0.06]}}, "fermi_level_above_the_conduction_band_bottom_eV": {"300 K": [-0.19, -0.13, -0.07, -0.01], "600 K": [-0.44, -0.32, -0.2, -0.08], "900 K": [-0.7, -0.52, -0.34, -0.16]}, "conductivity_mass_in_electron_masses": {"300 K": [62, 62, 63, 77], "600 K": [170, 170, 170, 190], "900 K": [300, 300, 300, 320]}, "seebeck_mass_in_electron_masses": {"300 K": [7.5, 7.4, 7.4, 6.4], "600 K": [5.7, 5.7, 5.7, 5.3], "900 K": [5.0, 5.0, 5.0, 4.8]}, "highest_power_factor_over_relaxation_time_1e10_W_per_m_K2_s": {"300 K": 0.96, "600 K": 0.65, "900 K": 0.53}, "doping_at_that_power_factor_per_cm3": {"300 K": 6e+20, "600 K": 1e+21, "900 K": 1e+21}, "seebeck_coefficient_at_that_power_factor_microvolt_per_K": {"300 K": -202, "600 K": -210, "900 K": -248}, "gap_of_these_bands_eV": 4.71}, "ground_state": {"method": "r²SCAN", "program": "dft", "energy_above_hull_meV_per_atom": 45, "magnetic_order": "none"}, "notes_on_the_results": {"notes": ["The electrons are so heavy that they may hop rather than move in bands, which the calculation assumes.", "The bands have a gap of 4.71 eV, against a gap of 4.78 eV without spin–orbit coupling. r²SCAN puts empty f bands too low and filled ones too high, so these results would be unreliable if the narrow f bands of La lay near a band edge, which this calculation doesn't tell.", "Within 0.3 eV of their bottom, the conduction bands have minima at Γ (one valley), at the zone-boundary point k = (0.5, 0, 0.5) (one valley, 0.10 eV higher), at the zone-boundary point k = (0, 1, 0.5) (one valley, 0.12 eV higher) and at Γ (one valley, 0.25 eV higher). Here k is in the reciprocal axes of the conventional cell. Valleys with a barrier of under 15 meV between them count as one.", "At 900 K and light doping, the undoped crystal's own electrons and holes shrink the second set's values, which then hang on the gap.", "The highest power factor is sought among the dopings of 10¹⁷ to 10²¹ per cm³ that give the coefficient the carriers' own sign, and leave the Fermi level within 0.5 eV of the gap. At 600 and 900 K it is still rising at one of those limits."]}, "run_times": {"this_property": ["r²SCAN+SOC single point with band energies, 2 runs (20 atoms, 54 k-points): 13 s (bands at 28 k-points) and 18 s (bands at 32 k-points) on 16 vCPUs (AMD EPYC).", "BoltzTraP2, band interpolation and Boltzmann transport (20 atoms, 36 bands, 40 irreducible k-points): 8 s on 4 vCPUs (Intel Xeon).", "BoltzTraP2, band interpolation and search for valleys (20 atoms, 36 bands, 40 irreducible k-points): 2 s on 4 vCPUs (Intel Xeon).", "Together these used 8.9 vCPU-minutes."]}}